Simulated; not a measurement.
{"formula": "YBiO4", "space_group": "C2/c", "property": "elastic stiffness", "method": {"name": "r²SCAN, from the stresses under strains of about 1% with the atoms relaxed, at 0 K", "program": "dft", "known_error": "In our tests of r²SCAN on semiconductors and insulators without moments, the bulk modulus was typically 6% from the measured one (167 crystals), and the shear modulus 4%, mostly too high (57)."}, "notes": ["The constants are the independent ones, in Voigt's notation, with x along a and y in the plane of a and b.", "The first three moduli are a polycrystal's, as Hill's means of Reuss's and Voigt's bounds, and they give the sound speeds and the Debye temperature. The hydrostatic bulk modulus is a single crystal's, in the limit of zero pressure. The minimum conductivity is Cahill's estimate of what vibrations alone would carry in the same solid fully disordered, at high temperature, and isn't the crystal's.", "An elastically stable crystal can still have unstable vibrations.", "The values leave out spin–orbit coupling.", "The remaining notes are on the crystal's structure and ground state.", "The gap in r²SCAN is typically 20 to 30% too narrow, by our tests."], "values": {"bulk_modulus_GPa": 140, "shear_modulus_GPa": 58.6, "young_modulus_GPa": 154, "poisson_ratio": 0.32, "elastically_stable": true, "elastic_constants_GPa": {"C11": 262, "C12": 66.9, "C13": 146, "C22": 217, "C23": 83.3, "C33": 210, "C44": 50.0, "C55": 85.7, "C66": 48.1, "C15": 9.1, "C25": -4.2, "C35": -29.3, "C46": 0.0}, "density_g_per_cm3": 7.59, "hydrostatic_bulk_modulus_GPa": 138, "bulk_modulus_bounds_GPa": [138, 142], "shear_modulus_bounds_GPa": [54.1, 63.0], "universal_anisotropy_index": 0.85, "bulk_over_shear_modulus": 2.39, "young_moduli_along_x_y_z_GPa": [150, 183, 106], "linear_compressibilities_along_x_y_z_per_TPa": [1.56, 3.17, 2.53], "longitudinal_sound_speed_km_per_s": 5.36, "transverse_sound_speed_km_per_s": 2.78, "mean_sound_speed_km_per_s": 3.11, "debye_temperature_K": 392, "minimum_lattice_thermal_conductivity_W_per_m_K": 1.1}, "structure": {"cell": {"a": 7.219, "b": 11.115, "c": 5.237, "beta": 131.11}, "sites": [["Y", "4e", 0, 0.1352, 0.25], ["Bi", "4e", 0, 0.6035, 0.25], ["O", "8f", 0.1757, 0.2823, 0.6693], ["O", "8f", 0.2467, 0.472, 0.2342]], "relaxed_in": "r²SCAN", "starting_structure": "a calculated one from the Open Quantum Materials Database"}, "ground_state": {"method": "r²SCAN", "program": "dft", "energy_above_hull_meV_per_atom": 0, "magnetic_order": "none"}, "run_times": {"this_property": ["r²SCAN relaxation in a fixed cell for the elastic constants, 9 runs (12 atoms, 128 k-points): from 9 s (3 steps) to 70 s (6 steps) on 16 vCPUs, summing to 4.1 min."]}}